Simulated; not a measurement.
{"material": "amorphous Ga₀.₈Zr₀.₂O₁.₆ on 4H-SiC", "family": "amorphous insulators on GaN and silicon carbide", "design": {"channel": "4H-SiC", "host": "Ga", "guest": "Zr", "share": 0.2, "nitrogen": 0}, "what": "one periodic stack of amorphous Ga₀.₈Zr₀.₂O₁.₆ and 4H-SiC(0001), with two interfaces", "formula": "Ga32Zr8C120H24O76Si120", "method": "Quenched from the melt with the learned potential PET-MAD, and partly relaxed in r²SCAN with the channel's inner planes held. The barriers use this stack's line-up, HSE06 edges for the channel, and dielectric-dependent PBE0 edges for the vibrating glass. The channel is two mirrored halves, whose backs are capped with hydrogen and face each other across a gap.", "check_against_measurements": {"summary": "Barriers for holes were compared with 18 photoemission values from three groups, mostly of simple oxides on GaN. A change of insulator within one group's values was 0.63 eV off, against 1.03 eV for predicting no change, but among the metal oxides alone it was hardly better than predicting no change. Barriers for electrons failed the same check (1.6 eV off, no better than no change), and oxynitrides, the interface's own dipole and the other properties are unchecked.", "properties": {"barrier for holes": {"bar": "missed, with an error in a change of 0.63 eV, where 0.5 was allowed and predicting no change gives 1.03", "least_change_taken_as_resolved": "0.65 eV"}}, "failed": {"barrier for electrons": "an error in a change of 1.63 eV, against a bar of 0.50 and 1.60 for predicting no change"}}, "known_limit": "Against 12 measured cases on GaN and SiC, ten of this method's conduction edges were within about 0.8 eV, as often high as low. MgO's was about 3 eV too low, and that of an oxide of Al and Ti 1.5 eV too high. So a change in the barrier for electrons between insulators was no better than predicting none.", "caveats": ["By our own rule, a cell is partly crystallised if its cations' strongest Bragg peak is over half a perfect crystal's. Glassy ones have 0.15 to 0.4 of it, and some lie between.", "The hybrid's gaps of these glasses can miss those of real films by about 2 eV either way. Silica's is 9.9 eV against a measured 8.9 (Afanas'ev and Stesmans, 2000), and MgO's barriers on GaN are 2.3 eV for holes and 0.1 for electrons, against a measured 1.2 and 2.8 (Supardan and colleagues, 2019)."], "quench_ps": 13.8, "partly_crystallised": false, "strongest_bragg_peak_of_the_cations": 0.344, "barriers_ev": {"electrons": -0.422, "holes": 2.412}, "r2scan_gap_at_one_k_point_ev": 2.289, "largest_force_left_ev_angstrom": 0.019, "structure_from_learned_potential": {"lattice_angstrom": [[9.228, 5.328, 0.0], [-9.228, 5.328, 0.0], [0.0, 0.0, 45.04]], "sites_fractional": [["Si", 0.0027, 0.5037, 0.607], ["Si", 0.1656, 0.8336, 0.6072], ["Si", 0.0006, 0.0053, 0.6084], ["Si", 0.1677, 0.3363, 0.6081], ["Si", 0.3325, 0.6708, 0.6099], ["Si", 0.3333, 0.1699, 0.6081], ["Si", 0.5003, 0.5043, 0.6102], ["Si", 0.6698, 0.8364, 0.6093], ["Si", 0.5008, 0.0052, 0.6099], ["Si", 0.6689, 0.3345, 0.6092], ["Si", 0.8314, 0.6657, 0.6093], ["Si", 0.8336, 0.1688, 0.6077], ["C", 0.1671, 0.6693, 0.5935], ["C", 0.3338, 0.0025, 0.5948], ["C", 0.168, 0.1699, 0.5942], ["C", 0.3337, 0.5036, 0.5952], ["C", 0.5012, 0.8375, 0.596], ["C", 0.5017, 0.3362, 0.5957], ["C", 0.6665, 0.6681, 0.5949], ["C", 0.8348, 0.0035, 0.594], ["C", 0.6667, 0.1679, 0.5948], ["C", 0.8336, 0.5006, 0.5944], ["C", 0.9986, 0.8357, 0.5953], ["C", 0.0005, 0.3351, 0.5942], ["Si", 0.1669, 0.667, 0.5523], ["Si", 0.3337, 0.0004, 0.5527], ["Si", 0.1669, 0.1672, 0.5525], ["Si", 0.3337, 0.501, 0.5532], ["Si", 0.5001, 0.8341, 0.5535], ["Si", 0.5005, 0.3342, 0.5532], ["Si", 0.6663, 0.6667, 0.5531], ["Si", 0.8334, 0.0004, 0.5525], ["Si", 0.6663, 0.1666, 0.5528], ["Si", 0.833, 0.5, 0.5527], ["Si", 0.9992, 0.8336, 0.553], ["Si", 0.0001, 0.3335, 0.5523], ["C", 0.1667, 0.5, 0.5387], ["C", 0.3333, 0.8333, 0.5387], ["C", 0.1667, 1.0, 0.5387], ["C", 0.3333, 0.3333, 0.5387], ["C", 0.5, 0.6667, 0.5387], ["C", 0.5, 0.1667, 0.5387], ["C", 0.6667, 0.5, 0.5387], ["C", 0.8333, 0.8333, 0.5387], ["C", 0.6667, 1.0, 0.5387], ["C", 0.8333, 0.3333, 0.5387], ["C", 0.0, 0.6667, 0.5387], ["C", 0.0, 0.1667, 0.5387], ["Si", 0.1667, 0.5, 0.4966], ["Si", 0.3333, 0.8333, 0.4966], ["Si", 0.1667, 1.0, 0.4966], ["Si", 0.3333, 0.3333, 0.4966], ["Si", 0.5, 0.6667, 0.4966], ["Si", 0.5, 0.1667, 0.4966], ["Si", 0.6667, 0.5, 0.4966], ["Si", 0.8333, 0.8333, 0.4966], ["Si", 0.6667, 1.0, 0.4966], ["Si", 0.8333, 0.3333, 0.4966], ["Si", 0.0, 0.6667, 0.4966], ["Si", 0.0, 0.1667, 0.4966], ["C", 0.1667, 0.6667, 0.4826], ["C", 0.3333, 0.0, 0.4826], ["C", 0.1667, 0.1667, 0.4826], ["C", 0.3333, 0.5, 0.4826], ["C", 0.5, 0.8333, 0.4826], ["C", 0.5, 0.3333, 0.4826], ["C", 0.6667, 0.6667, 0.4826], ["C", 0.8333, 0.0, 0.4826], ["C", 0.6667, 0.1667, 0.4826], ["C", 0.8333, 0.5, 0.4826], ["C", 0.0, 0.8333, 0.4826], ["C", 0.0, 0.3333, 0.4826], ["Si", 0.1667, 0.6667, 0.4407], ["Si", 0.3333, 0.0, 0.4407], ["Si", 0.1667, 0.1667, 0.4407], ["Si", 0.3333, 0.5, 0.4407], ["Si", 0.5, 0.8333, 0.4407], ["Si", 0.5, 0.3333, 0.4407], ["Si", 0.6667, 0.6667, 0.4407], ["Si", 0.8333, 0.0, 0.4407], ["Si", 0.6667, 0.1667, 0.4407], ["Si", 0.8333, 0.5, 0.4407], ["Si", 0.0, 0.8333, 0.4407], ["Si", 0.0, 0.3333, 0.4407], ["C", 1.0, 0.5, 0.4269], ["C", 0.1667, 0.8333, 0.4269], ["C", 0.0, 0.0, 0.4269], ["C", 0.1667, 0.3333, 0.4269], ["C", 0.3333, 0.6667, 0.4269], ["C", 0.3333, 0.1667, 0.4269], ["C", 0.5, 0.5, 0.4269], ["C", 0.6667, 0.8333, 0.4269], ["C", 0.5, 1.0, 0.4269], ["C", 0.6667, 0.3333, 0.4269], ["C", 0.8333, 0.6667, 0.4269], ["C", 0.8333, 0.1667, 0.4269], ["Si", 1.0, 0.5, 0.3848], ["Si", 0.1667, 0.8333, 0.3848], ["Si", 0.0, 0.0, 0.3848], ["Si", 0.1667, 0.3333, 0.3848], ["Si", 0.3333, 0.6667, 0.3848], ["Si", 0.3333, 0.1667, 0.3848], ["Si", 0.5, 0.5, 0.3848], ["Si", 0.6667, 0.8333, 0.3848], ["Si", 0.5, 1.0, 0.3848], ["Si", 0.6667, 0.3333, 0.3848], ["Si", 0.8333, 0.6667, 0.3848], ["Si", 0.8333, 0.1667, 0.3848], ["C", 0.1667, 0.6667, 0.3708], ["C", 0.3333, 0.0, 0.3708], ["C", 0.1667, 0.1667, 0.3708], ["C", 0.3333, 0.5, 0.3708], ["C", 0.5, 0.8333, 0.3708], ["C", 0.5, 0.3333, 0.3708], ["C", 0.6667, 0.6667, 0.3708], ["C", 0.8333, 0.0, 0.3708], ["C", 0.6667, 0.1667, 0.3708], ["C", 0.8333, 0.5, 0.3708], ["C", 0.0, 0.8333, 0.3708], ["C", 0.0, 0.3333, 0.3708], ["H", 0.1667, 0.6667, 0.3471], ["H", 0.3333, 0.0, 0.3471], ["H", 0.1667, 0.1667, 0.3471], ["H", 0.3333, 0.5, 0.3471], ["H", 0.5, 0.8333, 0.3471], ["H", 0.5, 0.3333, 0.3471], ["H", 0.6667, 0.6667, 0.3471], ["H", 0.8333, 0.0, 0.3471], ["H", 0.6667, 0.1667, 0.3471], ["H", 0.8333, 0.5, 0.3471], ["H", 0.0, 0.8333, 0.3471], ["H", 0.0, 0.3333, 0.3471], ["Si", 0.9957, 0.4951, 0.0007], ["Si", 0.163, 0.8307, 0.9994], ["Si", 0.999, 0.999, 0.0009], ["Si", 0.165, 0.332, 0.0027], ["Si", 0.3311, 0.6659, 0.0002], ["Si", 0.3272, 0.1655, 0.9981], ["Si", 0.4986, 0.5007, 1.0], ["Si", 0.6683, 0.8338, 0.9988], ["Si", 0.4937, 0.9974, 0.9983], ["Si", 0.6666, 0.3344, 0.9984], ["Si", 0.8316, 0.6654, 0.9999], ["Si", 0.8272, 0.1646, 0.0004], ["C", 0.1636, 0.6638, 0.0137], ["C", 0.3303, 0.999, 0.0129], ["C", 0.1648, 0.1656, 0.0149], ["C", 0.3319, 0.5008, 0.0146], ["C", 0.4988, 0.8335, 0.0127], ["C", 0.4983, 0.332, 0.0124], ["C", 0.6655, 0.6668, 0.0137], ["C", 0.8318, 0.0007, 0.014], ["C", 0.6606, 0.1641, 0.0127], ["C", 0.8311, 0.4982, 0.0142], ["C", 0.9985, 0.8319, 0.014], ["C", 0.9954, 0.3295, 0.0144], ["Si", 0.1661, 0.6662, 0.0558], ["Si", 0.3331, 0.0001, 0.0552], ["Si", 0.1667, 0.1662, 0.0562], ["Si", 0.3335, 0.5006, 0.0562], ["Si", 0.4999, 0.8336, 0.0553], ["Si", 0.4999, 0.333, 0.055], ["Si", 0.6666, 0.6668, 0.0556], ["Si", 0.833, 0.0001, 0.0559], ["Si", 0.665, 0.1659, 0.0554], ["Si", 0.8327, 0.4997, 0.0558], ["Si", 0.9999, 0.8329, 0.0558], ["Si", 0.9988, 0.3324, 0.0563], ["C", 0.1667, 0.5, 0.0698], ["C", 0.3333, 0.8333, 0.0698], ["C", 0.1667, 1.0, 0.0698], ["C", 0.3333, 0.3333, 0.0698], ["C", 0.5, 0.6667, 0.0698], ["C", 0.5, 0.1667, 0.0698], ["C", 0.6667, 0.5, 0.0698], ["C", 0.8333, 0.8333, 0.0698], ["C", 0.6667, 1.0, 0.0698], ["C", 0.8333, 0.3333, 0.0698], ["C", 0.0, 0.6667, 0.0698], ["C", 0.0, 0.1667, 0.0698], ["Si", 0.1667, 0.5, 0.1118], ["Si", 0.3333, 0.8333, 0.1118], ["Si", 0.1667, 1.0, 0.1118], ["Si", 0.3333, 0.3333, 0.1118], ["Si", 0.5, 0.6667, 0.1118], ["Si", 0.5, 0.1667, 0.1118], ["Si", 0.6667, 0.5, 0.1118], ["Si", 0.8333, 0.8333, 0.1118], ["Si", 0.6667, 1.0, 0.1118], ["Si", 0.8333, 0.3333, 0.1118], ["Si", 0.0, 0.6667, 0.1118], ["Si", 0.0, 0.1667, 0.1118], ["C", 0.1667, 0.6667, 0.1258], ["C", 0.3333, 0.0, 0.1258], ["C", 0.1667, 0.1667, 0.1258], ["C", 0.3333, 0.5, 0.1258], ["C", 0.5, 0.8333, 0.1258], ["C", 0.5, 0.3333, 0.1258], ["C", 0.6667, 0.6667, 0.1258], ["C", 0.8333, 0.0, 0.1258], ["C", 0.6667, 0.1667, 0.1258], ["C", 0.8333, 0.5, 0.1258], ["C", 0.0, 0.8333, 0.1258], ["C", 0.0, 0.3333, 0.1258], ["Si", 0.1667, 0.6667, 0.1677], ["Si", 0.3333, 0.0, 0.1677], ["Si", 0.1667, 0.1667, 0.1677], ["Si", 0.3333, 0.5, 0.1677], ["Si", 0.5, 0.8333, 0.1677], ["Si", 0.5, 0.3333, 0.1677], ["Si", 0.6667, 0.6667, 0.1677], ["Si", 0.8333, 0.0, 0.1677], ["Si", 0.6667, 0.1667, 0.1677], ["Si", 0.8333, 0.5, 0.1677], ["Si", 0.0, 0.8333, 0.1677], ["Si", 0.0, 0.3333, 0.1677], ["C", 1.0, 0.5, 0.1816], ["C", 0.1667, 0.8333, 0.1816], ["C", 0.0, 0.0, 0.1816], ["C", 0.1667, 0.3333, 0.1816], ["C", 0.3333, 0.6667, 0.1816], ["C", 0.3333, 0.1667, 0.1816], ["C", 0.5, 0.5, 0.1816], ["C", 0.6667, 0.8333, 0.1816], ["C", 0.5, 1.0, 0.1816], ["C", 0.6667, 0.3333, 0.1816], ["C", 0.8333, 0.6667, 0.1816], ["C", 0.8333, 0.1667, 0.1816], ["Si", 1.0, 0.5, 0.2236], ["Si", 0.1667, 0.8333, 0.2236], ["Si", 0.0, 0.0, 0.2236], ["Si", 0.1667, 0.3333, 0.2236], ["Si", 0.3333, 0.6667, 0.2236], ["Si", 0.3333, 0.1667, 0.2236], ["Si", 0.5, 0.5, 0.2236], ["Si", 0.6667, 0.8333, 0.2236], ["Si", 0.5, 1.0, 0.2236], ["Si", 0.6667, 0.3333, 0.2236], ["Si", 0.8333, 0.6667, 0.2236], ["Si", 0.8333, 0.1667, 0.2236], ["C", 0.1667, 0.6667, 0.2376], ["C", 0.3333, 0.0, 0.2376], ["C", 0.1667, 0.1667, 0.2376], ["C", 0.3333, 0.5, 0.2376], ["C", 0.5, 0.8333, 0.2376], ["C", 0.5, 0.3333, 0.2376], ["C", 0.6667, 0.6667, 0.2376], ["C", 0.8333, 0.0, 0.2376], ["C", 0.6667, 0.1667, 0.2376], ["C", 0.8333, 0.5, 0.2376], ["C", 0.0, 0.8333, 0.2376], ["C", 0.0, 0.3333, 0.2376], ["H", 0.1667, 0.6667, 0.2614], ["H", 0.3333, 0.0, 0.2614], ["H", 0.1667, 0.1667, 0.2614], ["H", 0.3333, 0.5, 0.2614], ["H", 0.5, 0.8333, 0.2614], ["H", 0.5, 0.3333, 0.2614], ["H", 0.6667, 0.6667, 0.2614], ["H", 0.8333, 0.0, 0.2614], ["H", 0.6667, 0.1667, 0.2614], ["H", 0.8333, 0.5, 0.2614], ["H", 0.0, 0.8333, 0.2614], ["H", 0.0, 0.3333, 0.2614], ["O", 0.0158, 0.3748, 0.7432], ["O", 0.1328, 0.4407, 0.802], ["Ga", 0.8363, 0.9908, 0.6671], ["O", 0.2784, 0.3364, 0.8228], ["Ga", 0.6426, 0.126, 0.9353], ["O", 0.6892, 0.8491, 0.6446], ["O", 0.5503, 0.4557, 0.8705], ["Ga", 0.175, 0.0355, 0.8718], ["O", 0.6814, 0.3303, 0.6458], ["O", 0.0639, 0.8989, 0.8008], ["Zr", 0.3393, 0.4995, 0.9362], ["O", 0.488, 0.6511, 0.709], ["O", 0.2885, 0.314, 0.9137], ["O", 0.151, 0.5199, 0.6937], ["Ga", 0.4504, 0.8733, 0.7795], ["O", 0.5264, 0.5487, 0.8081], ["O", 0.979, 0.5735, 0.8482], ["O", 0.3201, 0.3343, 0.6979], ["O", 0.9805, 0.4715, 0.964], ["Ga", 0.6353, 0.3538, 0.7285], ["Ga", 0.1349, 0.7836, 0.7641], ["O", 0.6743, 0.9871, 0.915], ["O", 0.7879, 0.6826, 0.8245], ["O", 0.9367, 0.6048, 0.9099], ["Ga", 0.792, 0.1216, 0.7861], ["O", 0.425, 0.7048, 0.7953], ["Ga", 0.5574, 0.2764, 0.8766], ["O", 0.686, 0.3381, 0.9616], ["O", 0.8193, 0.4558, 0.7442], ["Ga", 0.4937, 0.5024, 0.6855], ["O", 0.3658, 0.173, 0.867], ["Zr", 0.0586, 0.2659, 0.832], ["O", 0.8492, 0.3073, 0.7992], ["O", 0.6471, 0.827, 0.8507], ["Ga", 0.3283, 0.4934, 0.796], ["O", 0.1346, 0.9785, 0.9117], ["Ga", 0.0017, 0.3074, 0.9427], ["O", 0.0498, 0.8432, 0.8626], ["O", 0.3209, 0.6763, 0.6454], ["Ga", 0.6359, 0.5015, 0.8328], ["O", 0.7021, 0.0111, 0.6923], ["O", 0.5521, 0.1597, 0.7065], ["O", 0.6851, 0.8474, 0.9632], ["Ga", 0.8491, 0.3822, 0.8379], ["O", 0.262, 0.7548, 0.9034], ["Ga", 0.9761, 0.5023, 0.7191], ["O", 0.0035, 0.0245, 0.645], ["O", 0.6623, 0.3417, 0.8394], ["Ga", 0.3008, 0.8101, 0.9418], ["O", 0.3076, 0.1626, 0.9627], ["Zr", 0.6348, 0.8081, 0.8932], ["Zr", 0.6755, 0.8574, 0.7234], ["Ga", 0.975, 0.7928, 0.9029], ["O", 0.6513, 0.4782, 0.6965], ["O", 0.8189, 0.17, 0.9624], ["O", 0.4993, 0.0333, 0.6468], ["Ga", 0.0059, 0.4675, 0.7783], ["O", 0.3186, 0.1607, 0.645], ["O", 0.622, 0.9743, 0.7997], ["Ga", 0.181, 0.683, 0.6689], ["O", 0.3301, 0.9375, 0.7639], ["O", 0.3189, 0.464, 0.7539], ["Ga", 0.1602, 0.1322, 0.9364], ["O", 0.4844, 0.5053, 0.9642], ["O", 0.8307, 0.6529, 0.6449], ["O", 0.9909, 0.1472, 0.9233], ["O", 0.4945, 0.5042, 0.6457], ["O", 0.9989, 0.9987, 0.9648], ["Ga", 0.9826, 0.7314, 0.8265], ["O", 0.1682, 0.6455, 0.7436], ["Ga", 0.1774, 0.1846, 0.6711], ["O", 0.751, 0.8195, 0.7671], ["Zr", 0.6427, 0.7695, 0.8086], ["O", 0.9391, 0.3117, 0.8604], ["O", 0.8211, 0.828, 0.9091], ["O", 0.1243, 0.1565, 0.7487], ["O", 0.1737, 0.8327, 0.6439], ["O", 0.1559, 0.3255, 0.6448], ["Ga", 0.0107, 0.8423, 0.7012], ["O", 0.0253, 0.6434, 0.7917], ["Ga", 0.8449, 0.513, 0.9449], ["O", 0.8514, 0.3564, 0.6883], ["Ga", 0.8023, 0.5036, 0.6695], ["O", 0.3078, 0.8649, 0.694], ["O", 0.2284, 0.4877, 0.8625], ["Ga", 0.4243, 0.9806, 0.7242], ["O", 0.8274, 0.0698, 0.7483], ["Zr", 0.1152, 0.5665, 0.8833], ["O", 0.1225, 0.4586, 0.9186], ["O", 0.9918, 0.6575, 0.6917], ["Ga", 0.312, 0.9988, 0.6656], ["Ga", 0.3186, 0.2978, 0.7392], ["O", 0.6523, 0.2448, 0.9054], ["O", 0.1659, 0.8239, 0.9634], ["Ga", 0.0117, 0.3501, 0.6672], ["Ga", 0.8397, 0.9744, 0.9394], ["O", 0.0305, 0.8458, 0.7422], ["O", 0.0151, 0.507, 0.6437], ["O", 0.0104, 0.1921, 0.6902], ["O", 0.5146, 0.8845, 0.7402], ["Zr", 0.9774, 0.9653, 0.7719], ["O", 0.9317, 0.0867, 0.8046], ["O", 0.3302, 0.6696, 0.9629], ["O", 0.8353, 0.1733, 0.645], ["O", 0.1722, 0.019, 0.69], ["Ga", 0.2901, 0.5778, 0.7259], ["Ga", 0.6723, 0.1626, 0.6735], ["O", 0.4845, 0.9917, 0.96], ["O", 0.1639, 0.3387, 0.9662], ["O", 0.833, 0.6566, 0.964], ["O", 0.4594, 0.6234, 0.9035], ["Zr", 0.3275, 0.3683, 0.8691], ["Ga", 0.9962, 0.2068, 0.7303], ["O", 0.8517, 0.8727, 0.6997], ["O", 0.4746, 0.2915, 0.7511], ["O", 0.1188, 0.1704, 0.8635]]}, "structure_after_r2scan": {"lattice_angstrom": [[9.228, 5.328, 0.0], [-9.228, 5.328, 0.0], [0.0, 0.0, 45.04]], "sites_fractional": [["Si", 0.0043, 0.5028, 0.6069], ["Si", 0.1674, 0.8328, 0.6073], ["Si", 0.0026, 0.0042, 0.6081], ["Si", 0.1698, 0.3355, 0.6077], ["Si", 0.3344, 0.6697, 0.6098], ["Si", 0.3349, 0.1688, 0.6079], ["Si", 0.5019, 0.5031, 0.6099], ["Si", 0.6715, 0.8349, 0.6092], ["Si", 0.5026, 0.0042, 0.6096], ["Si", 0.6705, 0.3334, 0.609], ["Si", 0.8334, 0.6649, 0.6093], ["Si", 0.8348, 0.1676, 0.6074], ["C", 0.1687, 0.6686, 0.5937], ["C", 0.3352, 0.0015, 0.5948], ["C", 0.1696, 0.1691, 0.5941], ["C", 0.3354, 0.5029, 0.5951], ["C", 0.5028, 0.8364, 0.5961], ["C", 0.5031, 0.3352, 0.5957], ["C", 0.6682, 0.6672, 0.5949], ["C", 0.8361, 0.0025, 0.5941], ["C", 0.6681, 0.167, 0.5946], ["C", 0.8353, 0.4999, 0.5944], ["C", 0.0004, 0.8349, 0.5954], ["C", 0.0019, 0.3343, 0.5943], ["Si", 0.1671, 0.6669, 0.5523], ["Si", 0.3339, 0.0001, 0.5526], ["Si", 0.1672, 0.1671, 0.5524], ["Si", 0.3339, 0.5009, 0.553], ["Si", 0.5004, 0.8339, 0.5534], ["Si", 0.5008, 0.3339, 0.5531], ["Si", 0.6666, 0.6665, 0.5531], ["Si", 0.8336, 0.0002, 0.5525], ["Si", 0.6666, 0.1663, 0.5526], ["Si", 0.8333, 0.4999, 0.5526], ["Si", 0.9995, 0.8333, 0.5529], ["Si", 0.0002, 0.3333, 0.5523], ["C", 0.1667, 0.5, 0.5387], ["C", 0.3333, 0.8333, 0.5387], ["C", 0.1667, 1.0, 0.5387], ["C", 0.3333, 0.3333, 0.5387], ["C", 0.5, 0.6667, 0.5387], ["C", 0.5, 0.1667, 0.5387], ["C", 0.6667, 0.5, 0.5387], ["C", 0.8333, 0.8333, 0.5387], ["C", 0.6667, 1.0, 0.5387], ["C", 0.8333, 0.3333, 0.5387], ["C", 0.0, 0.6667, 0.5387], ["C", 0.0, 0.1667, 0.5387], ["Si", 0.1667, 0.5, 0.4966], ["Si", 0.3333, 0.8333, 0.4966], ["Si", 0.1667, 1.0, 0.4966], ["Si", 0.3333, 0.3333, 0.4966], ["Si", 0.5, 0.6667, 0.4966], ["Si", 0.5, 0.1667, 0.4966], ["Si", 0.6667, 0.5, 0.4966], ["Si", 0.8333, 0.8333, 0.4966], ["Si", 0.6667, 1.0, 0.4966], ["Si", 0.8333, 0.3333, 0.4966], ["Si", 0.0, 0.6667, 0.4966], ["Si", 0.0, 0.1667, 0.4966], ["C", 0.1667, 0.6667, 0.4826], ["C", 0.3333, 0.0, 0.4826], ["C", 0.1667, 0.1667, 0.4826], ["C", 0.3333, 0.5, 0.4826], ["C", 0.5, 0.8333, 0.4826], ["C", 0.5, 0.3333, 0.4826], ["C", 0.6667, 0.6667, 0.4826], ["C", 0.8333, 0.0, 0.4826], ["C", 0.6667, 0.1667, 0.4826], ["C", 0.8333, 0.5, 0.4826], ["C", 0.0, 0.8333, 0.4826], ["C", 0.0, 0.3333, 0.4826], ["Si", 0.1667, 0.6667, 0.4407], ["Si", 0.3333, 0.0, 0.4407], ["Si", 0.1667, 0.1667, 0.4407], ["Si", 0.3333, 0.5, 0.4407], ["Si", 0.5, 0.8333, 0.4407], ["Si", 0.5, 0.3333, 0.4407], ["Si", 0.6667, 0.6667, 0.4407], ["Si", 0.8333, 0.0, 0.4407], ["Si", 0.6667, 0.1667, 0.4407], ["Si", 0.8333, 0.5, 0.4407], ["Si", 0.0, 0.8333, 0.4407], ["Si", 0.0, 0.3333, 0.4407], ["C", 1.0, 0.5, 0.4269], ["C", 0.1667, 0.8333, 0.4269], ["C", 0.0, 0.0, 0.4269], ["C", 0.1667, 0.3333, 0.4269], ["C", 0.3333, 0.6667, 0.4269], ["C", 0.3333, 0.1667, 0.4269], ["C", 0.5, 0.5, 0.4269], ["C", 0.6667, 0.8333, 0.4269], ["C", 0.5, 1.0, 0.4269], ["C", 0.6667, 0.3333, 0.4269], ["C", 0.8333, 0.6667, 0.4269], ["C", 0.8333, 0.1667, 0.4269], ["Si", 1.0, 0.5, 0.3848], ["Si", 0.1667, 0.8333, 0.3848], ["Si", 0.0, 0.0, 0.3848], ["Si", 0.1667, 0.3333, 0.3848], ["Si", 0.3333, 0.6667, 0.3848], ["Si", 0.3333, 0.1667, 0.3848], ["Si", 0.5, 0.5, 0.3848], ["Si", 0.6667, 0.8333, 0.3848], ["Si", 0.5, 1.0, 0.3848], ["Si", 0.6667, 0.3333, 0.3848], ["Si", 0.8333, 0.6667, 0.3848], ["Si", 0.8333, 0.1667, 0.3848], ["C", 0.1667, 0.6667, 0.3708], ["C", 0.3333, 0.0, 0.3708], ["C", 0.1667, 0.1667, 0.3708], ["C", 0.3333, 0.5, 0.3708], ["C", 0.5, 0.8333, 0.3708], ["C", 0.5, 0.3333, 0.3708], ["C", 0.6667, 0.6667, 0.3708], ["C", 0.8333, 0.0, 0.3708], ["C", 0.6667, 0.1667, 0.3708], ["C", 0.8333, 0.5, 0.3708], ["C", 0.0, 0.8333, 0.3708], ["C", 0.0, 0.3333, 0.3708], ["H", 0.1667, 0.6667, 0.3471], ["H", 0.3333, 0.0, 0.3471], ["H", 0.1667, 0.1667, 0.3471], ["H", 0.3333, 0.5, 0.3471], ["H", 0.5, 0.8333, 0.3471], ["H", 0.5, 0.3333, 0.3471], ["H", 0.6667, 0.6667, 0.3471], ["H", 0.8333, 0.0, 0.3471], ["H", 0.6667, 0.1667, 0.3471], ["H", 0.8333, 0.5, 0.3471], ["H", 0.0, 0.8333, 0.3471], ["H", 0.0, 0.3333, 0.3471], ["Si", 0.9957, 0.4942, 0.0008], ["Si", 0.1635, 0.83, 0.9994], ["Si", 0.999, 0.9977, 0.0011], ["Si", 0.1641, 0.3303, 0.0027], ["Si", 0.3312, 0.6648, 0.0005], ["Si", 0.3273, 0.1644, 0.9984], ["Si", 0.4984, 0.4992, 0.0001], ["Si", 0.6686, 0.8326, 0.9988], ["Si", 0.4943, 0.9968, 0.9986], ["Si", 0.6665, 0.3347, 0.9984], ["Si", 0.832, 0.6648, 0.9998], ["Si", 0.8265, 0.1635, 0.0004], ["C", 0.1637, 0.663, 0.0137], ["C", 0.3308, 0.9983, 0.0129], ["C", 0.1645, 0.1646, 0.0149], ["C", 0.3314, 0.4992, 0.0145], ["C", 0.4993, 0.8327, 0.0126], ["C", 0.4981, 0.3311, 0.0125], ["C", 0.6656, 0.6658, 0.0136], ["C", 0.8318, 1.0, 0.0138], ["C", 0.6608, 0.164, 0.0126], ["C", 0.8316, 0.4981, 0.0143], ["C", 0.9987, 0.8311, 0.014], ["C", 0.9951, 0.3284, 0.0144], ["Si", 0.1659, 0.6659, 0.0558], ["Si", 0.3331, 0.9999, 0.0553], ["Si", 0.1665, 0.166, 0.0562], ["Si", 0.3333, 0.5003, 0.0562], ["Si", 0.5, 0.8334, 0.0553], ["Si", 0.4999, 0.3328, 0.0551], ["Si", 0.6666, 0.6666, 0.0556], ["Si", 0.8331, 0.0001, 0.0558], ["Si", 0.6649, 0.1659, 0.0554], ["Si", 0.8327, 0.4997, 0.0558], ["Si", 1.0, 0.8327, 0.0558], ["Si", 0.9986, 0.332, 0.0563], ["C", 0.1667, 0.5, 0.0698], ["C", 0.3333, 0.8333, 0.0698], ["C", 0.1667, 1.0, 0.0698], ["C", 0.3333, 0.3333, 0.0698], ["C", 0.5, 0.6667, 0.0698], ["C", 0.5, 0.1667, 0.0698], ["C", 0.6667, 0.5, 0.0698], ["C", 0.8333, 0.8333, 0.0698], ["C", 0.6667, 1.0, 0.0698], ["C", 0.8333, 0.3333, 0.0698], ["C", 0.0, 0.6667, 0.0698], ["C", 0.0, 0.1667, 0.0698], ["Si", 0.1667, 0.5, 0.1118], ["Si", 0.3333, 0.8333, 0.1118], ["Si", 0.1667, 1.0, 0.1118], ["Si", 0.3333, 0.3333, 0.1118], ["Si", 0.5, 0.6667, 0.1118], ["Si", 0.5, 0.1667, 0.1118], ["Si", 0.6667, 0.5, 0.1118], ["Si", 0.8333, 0.8333, 0.1118], ["Si", 0.6667, 1.0, 0.1118], ["Si", 0.8333, 0.3333, 0.1118], ["Si", 0.0, 0.6667, 0.1118], ["Si", 0.0, 0.1667, 0.1118], ["C", 0.1667, 0.6667, 0.1258], ["C", 0.3333, 0.0, 0.1258], ["C", 0.1667, 0.1667, 0.1258], ["C", 0.3333, 0.5, 0.1258], ["C", 0.5, 0.8333, 0.1258], ["C", 0.5, 0.3333, 0.1258], ["C", 0.6667, 0.6667, 0.1258], ["C", 0.8333, 0.0, 0.1258], ["C", 0.6667, 0.1667, 0.1258], ["C", 0.8333, 0.5, 0.1258], ["C", 0.0, 0.8333, 0.1258], ["C", 0.0, 0.3333, 0.1258], ["Si", 0.1667, 0.6667, 0.1677], ["Si", 0.3333, 0.0, 0.1677], ["Si", 0.1667, 0.1667, 0.1677], ["Si", 0.3333, 0.5, 0.1677], ["Si", 0.5, 0.8333, 0.1677], ["Si", 0.5, 0.3333, 0.1677], ["Si", 0.6667, 0.6667, 0.1677], ["Si", 0.8333, 0.0, 0.1677], ["Si", 0.6667, 0.1667, 0.1677], ["Si", 0.8333, 0.5, 0.1677], ["Si", 0.0, 0.8333, 0.1677], ["Si", 0.0, 0.3333, 0.1677], ["C", 1.0, 0.5, 0.1816], ["C", 0.1667, 0.8333, 0.1816], ["C", 0.0, 0.0, 0.1816], ["C", 0.1667, 0.3333, 0.1816], ["C", 0.3333, 0.6667, 0.1816], ["C", 0.3333, 0.1667, 0.1816], ["C", 0.5, 0.5, 0.1816], ["C", 0.6667, 0.8333, 0.1816], ["C", 0.5, 1.0, 0.1816], ["C", 0.6667, 0.3333, 0.1816], ["C", 0.8333, 0.6667, 0.1816], ["C", 0.8333, 0.1667, 0.1816], ["Si", 1.0, 0.5, 0.2236], ["Si", 0.1667, 0.8333, 0.2236], ["Si", 0.0, 0.0, 0.2236], ["Si", 0.1667, 0.3333, 0.2236], ["Si", 0.3333, 0.6667, 0.2236], ["Si", 0.3333, 0.1667, 0.2236], ["Si", 0.5, 0.5, 0.2236], ["Si", 0.6667, 0.8333, 0.2236], ["Si", 0.5, 1.0, 0.2236], ["Si", 0.6667, 0.3333, 0.2236], ["Si", 0.8333, 0.6667, 0.2236], ["Si", 0.8333, 0.1667, 0.2236], ["C", 0.1667, 0.6667, 0.2376], ["C", 0.3333, 0.0, 0.2376], ["C", 0.1667, 0.1667, 0.2376], ["C", 0.3333, 0.5, 0.2376], ["C", 0.5, 0.8333, 0.2376], ["C", 0.5, 0.3333, 0.2376], ["C", 0.6667, 0.6667, 0.2376], ["C", 0.8333, 0.0, 0.2376], ["C", 0.6667, 0.1667, 0.2376], ["C", 0.8333, 0.5, 0.2376], ["C", 0.0, 0.8333, 0.2376], ["C", 0.0, 0.3333, 0.2376], ["H", 0.1667, 0.6667, 0.2614], ["H", 0.3333, 0.0, 0.2614], ["H", 0.1667, 0.1667, 0.2614], ["H", 0.3333, 0.5, 0.2614], ["H", 0.5, 0.8333, 0.2614], ["H", 0.5, 0.3333, 0.2614], ["H", 0.6667, 0.6667, 0.2614], ["H", 0.8333, 0.0, 0.2614], ["H", 0.6667, 0.1667, 0.2614], ["H", 0.8333, 0.5, 0.2614], ["H", 0.0, 0.8333, 0.2614], ["H", 0.0, 0.3333, 0.2614], ["O", 0.0202, 0.3691, 0.743], ["O", 0.1512, 0.4374, 0.8019], ["Ga", 0.8408, 0.9863, 0.6666], ["O", 0.3023, 0.3448, 0.8252], ["Ga", 0.645, 0.1147, 0.9347], ["O", 0.6922, 0.8457, 0.6446], ["O", 0.5641, 0.4553, 0.8701], ["Ga", 0.187, 0.0341, 0.8724], ["O", 0.6862, 0.3285, 0.6456], ["O", 0.0739, 0.8958, 0.8012], ["Zr", 0.3377, 0.4946, 0.9371], ["O", 0.4966, 0.648, 0.7089], ["O", 0.2868, 0.3085, 0.9147], ["O", 0.1564, 0.5173, 0.6939], ["Ga", 0.4667, 0.8705, 0.7795], ["O", 0.5462, 0.5447, 0.8048], ["O", 0.9861, 0.566, 0.8483], ["O", 0.3261, 0.3326, 0.6972], ["O", 0.9801, 0.4689, 0.9641], ["Ga", 0.6429, 0.3507, 0.7277], ["Ga", 0.1496, 0.7814, 0.764], ["O", 0.6689, 0.9724, 0.9142], ["O", 0.7991, 0.6776, 0.8249], ["O", 0.9414, 0.6024, 0.9102], ["Ga", 0.8094, 0.1219, 0.786], ["O", 0.4418, 0.7017, 0.7955], ["Ga", 0.5714, 0.2758, 0.8767], ["O", 0.6852, 0.3416, 0.9618], ["O", 0.825, 0.4553, 0.7432], ["Ga", 0.5005, 0.5, 0.6848], ["O", 0.3781, 0.1731, 0.8693], ["Zr", 0.0745, 0.2669, 0.833], ["O", 0.8644, 0.3092, 0.7978], ["O", 0.6479, 0.8094, 0.8509], ["Ga", 0.3467, 0.4901, 0.7957], ["O", 0.1372, 0.9758, 0.912], ["Ga", 0.9989, 0.3022, 0.9427], ["O", 0.0636, 0.8394, 0.863], ["O", 0.3237, 0.6742, 0.6455], ["Ga", 0.6443, 0.4945, 0.8319], ["O", 0.7103, 0.0076, 0.6925], ["O", 0.5633, 0.1569, 0.7065], ["O", 0.6858, 0.845, 0.9631], ["Ga", 0.858, 0.3753, 0.8366], ["O", 0.2707, 0.7519, 0.9041], ["Ga", 0.9796, 0.4943, 0.7186], ["O", 0.0077, 0.0238, 0.6448], ["O", 0.6709, 0.3351, 0.839], ["Ga", 0.3059, 0.8109, 0.9425], ["O", 0.3083, 0.1601, 0.9629], ["Zr", 0.6336, 0.793, 0.8932], ["Zr", 0.6874, 0.8546, 0.7232], ["Ga", 0.9807, 0.79, 0.9029], ["O", 0.6573, 0.4752, 0.696], ["O", 0.8166, 0.1667, 0.9621], ["O", 0.5031, 0.032, 0.6468], ["Ga", 0.0306, 0.4704, 0.7782], ["O", 0.3213, 0.1583, 0.6449], ["O", 0.64, 0.9706, 0.7994], ["Ga", 0.1837, 0.6797, 0.6685], ["O", 0.3442, 0.9332, 0.7645], ["O", 0.3284, 0.4588, 0.7535], ["Ga", 0.1602, 0.1284, 0.937], ["O", 0.4844, 0.5032, 0.9642], ["O", 0.8357, 0.6521, 0.6451], ["O", 0.9882, 0.1414, 0.9233], ["O", 0.4975, 0.5021, 0.6454], ["O", 0.9997, 0.9963, 0.9648], ["Ga", 0.9942, 0.7276, 0.8266], ["O", 0.1812, 0.6383, 0.7452], ["Ga", 0.182, 0.1822, 0.6702], ["O", 0.7675, 0.8173, 0.7669], ["Zr", 0.6587, 0.7657, 0.8082], ["O", 0.9377, 0.2947, 0.859], ["O", 0.8235, 0.8211, 0.909], ["O", 0.1343, 0.1535, 0.748], ["O", 0.1778, 0.8314, 0.6442], ["O", 0.1592, 0.3245, 0.6446], ["Ga", 0.0209, 0.8399, 0.7011], ["O", 0.043, 0.6432, 0.7922], ["Ga", 0.8454, 0.5116, 0.9454], ["O", 0.8573, 0.3531, 0.6879], ["Ga", 0.8082, 0.5009, 0.6686], ["O", 0.3142, 0.864, 0.6944], ["O", 0.2252, 0.4778, 0.8633], ["Ga", 0.4356, 0.9776, 0.724], ["O", 0.8401, 0.0652, 0.7483], ["Zr", 0.1208, 0.5667, 0.8841], ["O", 0.1196, 0.453, 0.9187], ["O", 0.0007, 0.6552, 0.6919], ["Ga", 0.3172, 0.9968, 0.6655], ["Ga", 0.327, 0.2932, 0.738], ["O", 0.6638, 0.2412, 0.9057], ["O", 0.1677, 0.8218, 0.9633], ["Ga", 0.0163, 0.347, 0.6665], ["Ga", 0.841, 0.9663, 0.9392], ["O", 0.0464, 0.8449, 0.7422], ["O", 0.0172, 0.5049, 0.6439], ["O", 0.017, 0.1897, 0.6898], ["O", 0.5281, 0.8841, 0.7401], ["Zr", 0.9917, 0.964, 0.7718], ["O", 0.9501, 0.0896, 0.8045], ["O", 0.3306, 0.6662, 0.963], ["O", 0.8375, 0.1705, 0.645], ["O", 0.1788, 0.0183, 0.69], ["Ga", 0.2991, 0.5723, 0.7252], ["Ga", 0.678, 0.1589, 0.6726], ["O", 0.4861, 0.989, 0.96], ["O", 0.1611, 0.3341, 0.966], ["O", 0.8357, 0.6575, 0.9639], ["O", 0.4569, 0.6014, 0.9019], ["Zr", 0.3411, 0.373, 0.871], ["Ga", 0.0057, 0.2036, 0.7299], ["O", 0.8611, 0.8692, 0.6995], ["O", 0.4808, 0.2836, 0.75], ["O", 0.1323, 0.1686, 0.8637]]}, "definitions": "The barrier for holes is the channel's valence edge less the insulator's, and that for electrons is the insulator's conduction edge less the channel's. By our own rule, the glass's valence edge passes over one filled level for every 20 anions, which in oxides usually puts it 0.2 to 0.7 eV under the highest, and with nitrogen can put it further. Its conduction edge passes over up to as many empty levels that are spread over fewer than ten atoms.", "run_times": ["r²SCAN and HSE06 on the channel's crystal (8 atoms): 8 s on 16 vCPUs (Intel Xeon).", "melt, quench and vibrations of the glass with PET-MAD, 6 runs (117 atoms): 2,547 to 2,969 s each on 4 vCPUs (AMD EPYC).", "r²SCAN relaxation of the glass in the DFT code, 6 runs (117 atoms): 190 to 483 s each on 16 vCPUs (AMD EPYC, Intel Xeon).", "levels of the glass in the DFT code, once with HSE06 and twice with dielectric-dependent PBE0, 6 runs (117 atoms): 322 to 690 s each on 16 vCPUs (AMD EPYC, Intel Xeon).", "melt and quench of the insulator on the channel with PET-MAD, 10 runs (284 atoms): 538 to 1,814 s each on 16 vCPUs (AMD EPYC, Intel Xeon).", "r²SCAN relaxation of the stack in the DFT code, 10 runs (380 atoms): 202 to 632 s each on 16 vCPUs (Intel Xeon)."]}